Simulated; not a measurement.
{"formula": "Hf3ZrAs4", "space_group": "P3m1", "property": "relaxed structure and formation energy", "method": {"name": "r²SCAN", "program": "dft", "known_error": "On compounds other than oxides and halides in our tests, it missed measured formation enthalpies by 0.06 eV per atom and volumes by 1.6% on average. Its competing phases and elements may have used any of our builds. Put on one zero, their energies agreed within 0.13 meV per atom in nine of ten, but about one magnetic run in fifty ended in another state."}, "notes": ["A learned potential took the relaxation's first steps, and DFT finished it. No distortion of lower symmetry was looked for, except any that an order of spins or orbitals brings, so the crystal may be unstable against one.", "The values with spin–orbit coupling rest on a further run, with no atom moved. All the others leave it out.", "The hull is built from a list of measured and predicted phases of these elements, in the same method. Most of those were relaxed by a learned potential and then loosely by DFT, which in a few left the potential's cell as it was.", "In our tests the cohesive energies of 22 transition metals missed by 0.4 eV per atom on average, and a compound carries its elements' errors in proportion.", "The states at the Fermi level are averaged over about 0.1 eV.", "A label such as Hf1 counts that element's sites, in the structure's order.", "The formation energy is relative to hcp Hf, ω-Zr (lower in r²SCAN than its usual form) and black As (not its usual form).", "Our list of phases has no other structure of this formula, so none was compared."], "structure": {"cell": {"a": 3.803, "c": 12.74}, "sites": [["Hf", "1a", 0, 0, 0], ["Hf", "1a", 0, 0, 0.2643], ["Hf", "1b", "1/3", "2/3", 0.498], ["Zr", "1b", "1/3", "2/3", 0.7654], ["As", "1a", 0, 0, 0.629], ["As", "1b", "1/3", "2/3", 0.1326], ["As", "1c", "2/3", "1/3", 0.3811], ["As", "1c", "2/3", "1/3", 0.8849]], "relaxed_in": "r²SCAN", "before_relaxation": {"source": "a calculated one from the Open Quantum Materials Database", "space_group": "P3m1", "cell": {"a": 3.807, "c": 12.818}, "sites": [["Hf", "1a", 0, 0, 0], ["Hf", "1a", 0, 0, 0.2647], ["Hf", "1b", "1/3", "2/3", 0.4982], ["Zr", "1b", "1/3", "2/3", 0.7659], ["As", "1a", 0, 0, 0.6292], ["As", "1b", "1/3", "2/3", 0.1325], ["As", "1c", "2/3", "1/3", 0.3815], ["As", "1c", "2/3", "1/3", 0.8851]]}}, "values": {"formation_energy_eV_per_atom": -1.198, "energy_above_hull_meV_per_atom": 0, "cohesive_energy_eV_per_atom": 5.73, "band_gap_eV": 0.0, "states_at_fermi_level_per_eV_per_atom": 0.3, "unenhanced_sommerfeld_coefficient_mJ_per_K2_per_mol_of_atoms": 0.71, "density_g_per_cm3": 9.64, "volume_Å3_per_atom": 19.94, "magnetic_order": "none", "formation_energy_with_spin_orbit_eV_per_atom": -1.198, "band_gap_with_spin_orbit_eV": 0.0, "states_at_fermi_level_with_spin_orbit_per_eV_per_atom": 0.29, "dimensions_of_bonding": 3, "is_polar": true, "nearest_neighbours_Å": {"Hf–As": 2.64, "Zr–As": 2.67}, "neighbours": {"Hf1": "6 As (3 at 2.64 and 3 at 2.77 Å), 1 Hf at 3.37 Å and 3 Zr at 3.71 Å [HfAs₆ octahedron]", "Hf2": "6 As (3 at 2.65 and 3 at 2.76 Å) and 10 Hf (1 at 3.37, 3 at 3.70 and 6 at 3.80 Å) [HfAs₆ octahedron]", "Hf3": "6 As (3 at 2.65 and 3 at 2.76 Å), 1 Zr at 3.41 Å and 9 Hf (3 at 3.70 and 6 at 3.80 Å) [HfAs₆ octahedron]", "Zr": "6 As (3 at 2.67 and 3 at 2.80 Å) and 4 Hf (1 at 3.41 and 3 at 3.71 Å) [ZrAs₆ octahedron, angles 86 to 92°]", "As1": "3 Hf at 2.76 Å and 3 Zr at 2.80 Å", "As2": "6 Hf (3 at 2.76 and 3 at 2.77 Å)", "As3": "6 Hf at 2.65 Å", "As4": "3 Hf at 2.64 Å and 3 Zr at 2.67 Å"}, "shortest_distances_of_other_pairs_Å": {"Zr–Zr": 3.8}, "lowest_mixture_of_other_formulas": [{"formula": "HfAs", "space_group": "P6_3/mmc", "share_of_atoms": 0.75, "formation_energy_eV_per_atom": -1.151, "structure_is_from": "the Materials Project"}, {"formula": "ZrAs", "space_group": "P6_3/mmc", "share_of_atoms": 0.25, "formation_energy_eV_per_atom": -1.332, "structure_is_from": "the Materials Project"}], "energy_above_that_mixture_meV_per_atom": -2}, "notes_on_the_results": {"notes": ["Through its 6 As, Hf1 shares a face with 1 Hf, edges with 6 Hf and 3 Zr, and corners with 6 Hf (Hf–As–Hf 133°) and 3 Zr. Through its 6 As, Hf2 shares a face with 1 Hf, edges with 9 Hf, and corners with 9 Hf (Hf–As–Hf 133 to 180°). Through its 6 As, Hf3 shares a face with 1 Zr, edges with 9 Hf, and corners with 3 Hf (Hf–As–Hf 180°) and 6 Zr. Through its 6 As, Zr shares a face with 1 Hf, edges with 3 Hf and 6 Zr, and corners with 9 Hf.", "The relaxed crystal is itself among the listed phases, one from OQMD.", "No lower state came from starting with parallel or opposed spins."]}, "run_times": {"relaxation_and_ground_state": ["The learned potential PET-MAD, first guess at the structure, which DFT may not use (8 atoms): 10 s on 4 vCPUs (AMD EPYC).", "r²SCAN single point, 8 runs (8 atoms): from 9 s (225 k-points, light settings) to 20 s (676 k-points) on 4 vCPUs (AMD EPYC), summing to 1.8 min.", "r²SCAN single point, 3 runs (16 atoms, spin-polarised, light settings): from 18 s (144 k-points) to 39 s (150 k-points) on 16 vCPUs (AMD EPYC), summing to 89 s.", "r²SCAN relaxation (8 atoms, 300 k-points, 4 steps): 10 s on 16 vCPUs (AMD EPYC).", "r²SCAN single point with band energies (8 atoms, 300 k-points, bands at 206 k-points): 17 s on 16 vCPUs (AMD EPYC).", "r²SCAN single point with density of states (8 atoms, 144 k-points, 1,152-point k-mesh for the density of states): 25 s on 4 vCPUs (AMD EPYC).", "r²SCAN+SOC single point with density of states (8 atoms, 144 k-points, 1,152-point k-mesh for the density of states): 31 s on 16 vCPUs (AMD EPYC).", "Together these used 49 vCPU-minutes."]}}